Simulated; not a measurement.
{"formula": "Ba6InN", "space_group": "C2/m", "property": "relaxed structure and formation energy", "method": {"name": "r²SCAN+rVV10", "program": "dft"}, "notes": ["A learned potential took the relaxation's first steps, and DFT finished it. No distortion of lower symmetry was looked for, except any that an order of spins or orbitals brings, so the crystal may be unstable against one.", "The hull is built from a list of measured and predicted phases of these elements, in the same method. Most of those were relaxed by a learned potential and then loosely by DFT, which in a few left the potential's cell as it was.", "The states at the Fermi level are averaged over about 0.1 eV.", "A label such as Ba1 counts that element's sites, in the structure's order.", "The formation energy is relative to bcc Ba, fcc In and N₂ molecules.", "Our list of phases has no other structure of this formula, so none was compared.", "r²SCAN+rVV10 can give a metal moments that are too large, or that the real one lacks, and can choose the wrong order."], "caution": "Some of these results are doubtful; see the notes after them.", "structure": {"cell": {"a": 9.111, "b": 10.909, "c": 7.079, "beta": 106.38}, "sites": [["Ba", "4i", 0.2189, 0, 0.5663], ["Ba", "8j", 0.11, 0.3301, 0.7808], ["In", "2a", 0, 0, 0], ["N", "2d", 0, 0.5, 0.5]], "relaxed_in": "r²SCAN+rVV10", "before_relaxation": {"source": "a calculated one from the Alexandria database", "space_group": "C2/m", "cell": {"a": 8.933, "b": 11.789, "c": 7.193, "beta": 105.47}, "sites": [["Ba", "4i", 0.2235, 0, 0.6105], ["Ba", "8j", 0.1282, 0.3368, 0.7662], ["In", "2a", 0, 0, 0], ["N", "2d", 0, 0.5, 0.5]]}}, "values": {"formation_energy_eV_per_atom": -0.366, "energy_above_hull_meV_per_atom": 55, "cohesive_energy_eV_per_atom": 2.97, "band_gap_eV": 0.0, "states_at_fermi_level_per_eV_per_atom": 0.55, "unenhanced_sommerfeld_coefficient_mJ_per_K2_per_mol_of_atoms": 1.29, "density_g_per_cm3": 4.69, "volume_Å3_per_atom": 42.19, "magnetic_order": "ferromagnetic", "kind_of_order_is_decided_in_this_method": false, "net_moment_μB_per_formula_unit": 1.99, "dimensions_of_bonding": 3, "is_polar": false, "nearest_neighbours_Å": {"Ba–N": 2.7, "Ba–In": 3.92}, "neighbours": {"Ba1": "1 N at 2.73 Å, 5 Ba (2 at 3.75, 1 at 3.83 and 2 at 3.92 Å) and 2 In at 3.94 and 4.11 Å", "Ba2": "1 N at 2.70 Å, 7 Ba at 3.71 to 4.14 Å and 2 In at 3.92 and 4.15 Å", "In": "12 Ba at 3.92 to 4.15 Å", "N": "6 Ba (4 at 2.70 and 2 at 2.73 Å) [NBa₆ octahedron, angles 87 to 93°]"}, "lowest_mixture_of_other_formulas": [{"formula": "Ba3In", "space_group": "P6_3/m", "share_of_atoms": 0.5, "formation_energy_eV_per_atom": -0.361, "structure_is_from": "OQMD"}, {"formula": "Ba3N", "space_group": "P6_3/mcm", "share_of_atoms": 0.5, "formation_energy_eV_per_atom": -0.48, "structure_is_from": "the Materials Project"}], "energy_above_that_mixture_meV_per_atom": 55}, "notes_on_the_results": {"notes": ["The crystal's structure is within 0.1 Å of space group R-3m.", "The crystal's strongest bonds, judged by their lengths, formed layers before its relaxation, and now form a three-dimensional network. A bond that joins them, Ba–In, has shortened from 4.58 to 4.15 Å.", "The magnetic order is undecided, since a rougher run with opposed spins, which are slight within the atomic spheres, ended near or below parallel spins and wasn't followed up."], "on_the_method": {"known_error": "On compounds with a large volume per atom in our tests, it missed measured formation enthalpies by 0.06 eV per atom and volumes by 1.7% on average. Its competing phases and elements may have used any of our builds. Put on one zero, their energies agreed within 0.13 meV per atom in nine of ten, but about one magnetic run in fifty ended in another state."}}, "run_times": {"relaxation_and_ground_state": ["The learned potential PET-MAD, first guess at the structure, which DFT may not use (8 atoms): 20 s on 4 vCPUs (AMD EPYC).", "r²SCAN+rVV10 single point, 2 runs (8 atoms): 14 s (96 k-points, light settings) and 27 s (36 k-points, spin-polarised) on 4 vCPUs (AMD EPYC).", "r²SCAN+rVV10 single point, 15 runs (spin-polarised): from 11 s (8 atoms, 96 k-points, light settings) to 73 s (32 atoms, 32 k-points, light settings) on 16 vCPUs (AMD EPYC), summing to 7.3 min.", "r²SCAN+rVV10 relaxation, 10 runs (spin-polarised): from 33 s (8 atoms, 128 k-points, 5 steps) to 5.5 min (32 atoms, 72 k-points, 2 steps) on 16 vCPUs (AMD EPYC), summing to 27 min.", "r²SCAN+rVV10 single point with band energies, 3 runs (8 atoms, 270 k-points, spin-polarised): from 35 s (bands at 53 k-points) to 50 s (bands at 205 k-points) on 16 vCPUs (AMD EPYC), summing to 2.0 min.", "Together these used 9.7 vCPU-hours."]}}